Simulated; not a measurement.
{"formula": "MgV5O10", "space_group": "P1", "property": "electric field gradients and quadrupole couplings", "method": {"name": "r²SCAN+U (U = 1 eV on V)", "program": "dft", "known_error": "In our tests on 74 crystals, none a known magnet or with a U, 83 quadrupole couplings lay typically 10% from the measured ones, but small ones can be far off, and in four salts with nearly degenerate d orbitals Fe's Mössbauer splittings were mostly 1.6 to 3 times too large."}, "notes": ["The gradients are for atoms at rest. Vzz is the tensor's principal value of largest size. A coupling is the size of eQVzz/h, for the isotope's tabulated quadrupole moment Q (Stone, IAEA, INDC(NDS)-0833, 2021). A site's number counts its element's sites in the structure's order.", "The gradients are those of the magnetic state, whose order, uneven filling of the orbitals or slight distortion can give a site a gradient or an asymmetry that the structure's symmetry forbids. Where it makes a site's atoms differ, the largest is given. An NQR line leaves out the hyperfine field of that order, which would split it.", "The remaining notes are on the crystal's structure and ground state.", "In our tests on oxides, the gap in r²SCAN with a U missed measured ones by 0.5 eV on average, and was about as often too wide as too narrow.", "r²SCAN+U can choose the wrong magnetic order, or give one to a crystal that really has none."], "caution": "Some of these results are doubtful; see the notes after them.", "values": {"sites": {"Mg": {"Vzz_1e21_V_per_m2": 2.11, "asymmetry": 0.79, "isotope": "25Mg", "quadrupole_coupling_size_MHz": 10.2, "highest_NQR_line_MHz": 2.78}, "V1": {"Vzz_1e21_V_per_m2": -4.66, "asymmetry": 0.55, "Vzz_axis": "towards a neighbouring O", "isotope": "51V", "quadrupole_coupling_size_MHz": 5.86, "highest_NQR_line_MHz": 1.22}, "V2": {"Vzz_1e21_V_per_m2": 5.91, "asymmetry": 0.47, "Vzz_axis": "at 17° to its shortest bond (to O)", "isotope": "51V", "quadrupole_coupling_size_MHz": 7.44, "highest_NQR_line_MHz": 1.56}, "V3": {"Vzz_1e21_V_per_m2": -2.42, "asymmetry": 0.88, "Vzz_axis": "towards a neighbouring O", "isotope": "51V", "quadrupole_coupling_size_MHz": 3.05, "highest_NQR_line_MHz": 0.598}, "V4": {"Vzz_1e21_V_per_m2": -7.5, "asymmetry": 0.24, "Vzz_axis": "at 70° to its shortest bond (to O)", "isotope": "51V", "quadrupole_coupling_size_MHz": 9.43, "highest_NQR_line_MHz": 2.01}, "V5": {"Vzz_1e21_V_per_m2": 5.9, "asymmetry": 0.31, "Vzz_axis": "towards a neighbouring O", "isotope": "51V", "quadrupole_coupling_size_MHz": 7.42, "highest_NQR_line_MHz": 1.58}, "O1": {"Vzz_1e21_V_per_m2": 2.57, "asymmetry": 0.09, "isotope": "17O", "quadrupole_coupling_size_MHz": 1.59, "highest_NQR_line_MHz": 0.477}, "O2": {"Vzz_1e21_V_per_m2": 1.16, "asymmetry": 0.34, "isotope": "17O", "quadrupole_coupling_size_MHz": 0.718, "highest_NQR_line_MHz": 0.211}, "O3": {"Vzz_1e21_V_per_m2": 2.05, "asymmetry": 0.71, "isotope": "17O", "quadrupole_coupling_size_MHz": 1.27, "highest_NQR_line_MHz": 0.353}, "O4": {"Vzz_1e21_V_per_m2": -1.41, "asymmetry": 0.98, "isotope": "17O", "quadrupole_coupling_size_MHz": 0.871, "highest_NQR_line_MHz": 0.231}, "O5": {"Vzz_1e21_V_per_m2": -2.52, "asymmetry": 0.99, "isotope": "17O", "quadrupole_coupling_size_MHz": 1.56, "highest_NQR_line_MHz": 0.414}, "O6": {"Vzz_1e21_V_per_m2": 2.34, "asymmetry": 0.37, "isotope": "17O", "quadrupole_coupling_size_MHz": 1.45, "highest_NQR_line_MHz": 0.424}, "O7": {"Vzz_1e21_V_per_m2": 1.49, "asymmetry": 0.71, "isotope": "17O", "quadrupole_coupling_size_MHz": 0.925, "highest_NQR_line_MHz": 0.257}, "O8": {"Vzz_1e21_V_per_m2": -4.19, "asymmetry": 0.69, "isotope": "17O", "quadrupole_coupling_size_MHz": 2.59, "highest_NQR_line_MHz": 0.722}, "O9": {"Vzz_1e21_V_per_m2": -1.73, "asymmetry": 0.62, "isotope": "17O", "quadrupole_coupling_size_MHz": 1.07, "highest_NQR_line_MHz": 0.301}, "O10": {"Vzz_1e21_V_per_m2": -2.74, "asymmetry": 0.28, "isotope": "17O", "quadrupole_coupling_size_MHz": 1.7, "highest_NQR_line_MHz": 0.501}}}, "structure": {"cell": {"a": 5.316, "b": 5.504, "c": 7.335, "alpha": 78.3, "beta": 69.64, "gamma": 61.1}, "sites": [["Mg", "1a", 0, 0, 0], ["V", "1a", 0.0191, 0.5008, 0.2272], ["V", "1a", 0.2386, 0.4867, 0.7953], ["V", "1a", 0.3322, 0.0236, 0.5904], ["V", "1a", 0.6086, 0.5489, 0.0036], ["V", "1a", 0.9193, -0.0117, 0.4194], ["O", "1a", 0.1071, 0.7933, 0.597], ["O", "1a", 0.1398, 0.2174, 0.4094], ["O", "1a", 0.2136, 0.738, 0.1987], ["O", "1a", 0.4001, 0.3196, 0.9875], ["O", "1a", 0.4027, 0.7655, 0.8078], ["O", "1a", 0.5335, 0.2205, 0.5964], ["O", "1a", 0.7129, 0.7998, 0.4122], ["O", "1a", 0.8109, 0.284, 0.2011], ["O", "1a", 0.8707, 0.7199, 0.0015], ["O", "1a", 1.002, 0.3113, 0.8047]], "relaxed_in": "r²SCAN+U (U = 1 eV on V)", "starting_structure": "a calculated one from the Materials Project"}, "ground_state": {"method": "r²SCAN+U", "program": "dft", "energy_above_hull_meV_per_atom": 91, "magnetic_order": "ferromagnetic"}, "notes_on_the_results": {"notes": ["By Löwdin's projections, V2's d orbitals hold 3.17 electrons, and dxy + dx²−y² − (dxz + dyz)/2 − dz² is +0.51, with z along the axis of Vzz; V4's d orbitals hold 3.27 electrons, and dxy + dx²−y² − (dxz + dyz)/2 − dz² is −0.59, with z along the axis of Vzz; V5's d orbitals hold 3.19 electrons, and dxy + dx²−y² − (dxz + dyz)/2 − dz² is +0.50, with z along the axis of Vzz. These counts move charge from anions to cations, so they compare only between sites with like neighbours, and to about 0.03 electron. A positive imbalance makes Vzz more positive, but uneven p orbitals, which aren't counted, often outweigh it.", "Where the asymmetry is near 1, Vzz's sign and axis say little.", "The remaining notes are on the crystal's structure and ground state.", "Another structure of this formula, one from the Materials Project in space group P1 too but with its atoms arranged differently, lies 14 meV per atom below the crystal.", "The electrons with a U may settle in several states, and this is the lowest that a search found in this cell."]}, "run_times": {"this_property": ["r²SCAN+U single point with electric field gradients (16 atoms, 245 k-points, spin-polarised): 76 s on 16 vCPUs (AMD EPYC).", "r²SCAN+U single point (16 atoms, 245 k-points, spin-polarised): 80 s on 16 vCPUs (AMD EPYC).", "Together these used 42 vCPU-minutes."]}}